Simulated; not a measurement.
{"formula": "Ti8GeBi2", "space_group": "C2/m", "property": "Bader charges", "method": {"name": "r²SCAN, with Bader's analysis of the density", "program": "our DFT code", "known_error": "In our tests on over 100 crystals, our DFT code's and VASP's mean charges of an element differed by 0.01 e in the median, and by about 0.3 e at most, in perchlorates, where our DFT code's match a calculation with all the electrons."}, "notes": ["Sites are numbered by element in the order of the structure's list, and are given only where an element's atoms differ by 0.05 e or more.", "A Bader charge is not an oxidation state: in a salt it's usually smaller, and in an alloy it also counts how the atoms share the space.", "Our own script averages the atoms' charges, and gives any maximum of the density on a bond between two like atoms of a non-metal or metalloid to those atoms.", "Electrons between the atoms, as in an electride, count as an atom's unless the density has a maximum there.", "The values leave out spin–orbit coupling.", "The remaining notes are on the crystal's structure and ground state.", "r²SCAN can give a metal moments that are too large, or that the real one lacks, and can choose the wrong order."], "caution": "The crystal's structure or ground state is in some doubt; see the notes after the results.", "structure": {"cell": {"a": 15.948, "b": 4.774, "c": 5.251, "beta": 94.75}, "sites": [["Ti", "4i", 0.0852, 0, 0.5389], ["Ti", "4i", 0.1659, 0, 0.1079], ["Ti", "4i", 0.2655, 0, 0.6645], ["Ti", "4i", 0.4583, 0, 0.7462], ["Ge", "2a", 0, 0, 0], ["Bi", "4i", 0.3496, 0, 0.2084]], "relaxed_in": "r²SCAN", "starting_structure": "a calculated one from the Alexandria database"}, "values": {"mean_charges_e": {"Ti": 0.55, "Ge": -1.61, "Bi": -1.38}, "charges_of_unlike_sites_e": {"Ti1": 0.48, "Ti2": 0.43, "Ti3": 0.58, "Ti4": 0.7}, "mean_basin_volumes_Å3": {"Ti": 14.8, "Ge": 23.6, "Bi": 28.7}}, "ground_state": {"method": "r²SCAN", "program": "our DFT code", "energy_above_hull_meV_per_atom": 80, "magnetic_order": "ferrimagnetic"}, "notes_on_the_results": {"notes": ["The remaining notes are on the crystal's structure and ground state.", "In its magnetic order, a distortion shifts atoms by up to 0.01 Å, which is averaged out in the structure that is given."]}, "run_times": {"this_property": ["Our DFT code, r²SCAN single point with Bader charges (11 atoms, 480 k-points, spin-polarised): 3.2 min on 16 vCPUs (Intel Xeon)."]}}